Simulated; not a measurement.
{"formula": "SrTiV2O8", "space_group": "C2/m", "property": "band gap", "method": {"name": "HSE06, without phonons or spin–orbit coupling, but for the values that name the coupling", "program": "dft", "known_error": "In our tests on 25 oxides of early transition metals to which it gave 2 to 4 eV, HSE06 missed the measured gap, mostly an edge of absorption, by 0.4 eV on average, and was usually too wide."}, "notes": ["Coordinates of k are in the reciprocal axes of the conventional cell."], "caution": "The crystal's structure or ground state is in some doubt; see the notes after the results.", "values": {"band_gap_eV": 3.82, "gap_type": "indirect", "valence_top_at": "zone-boundary point k = (0, 0, 0.5)", "conduction_bottom_at": "Γ", "least_direct_gap_eV": 3.9, "least_direct_gap_at": "zone-boundary point k = (0, 0, 0.5)", "band_gap_with_spin_orbit_eV": 3.82}, "structure": {"cell": {"a": 8.569, "b": 5.608, "c": 7.175, "beta": 91.98}, "sites": [["Sr", "2a", 0, 0, 0], ["Ti", "2c", 0, 0, 0.5], ["V", "4i", 0.367, 0, 0.7182], ["O", "4i", 0.2213, 0, 0.5523], ["O", "4i", 0.2962, 0, 0.9287], ["O", "8j", 0.022, 0.2403, 0.3037]], "relaxed_in": "r²SCAN", "starting_structure": "a calculated one, made by putting other elements into a structure from the Materials Project or the Crystallography Open Database and relaxing it with the learned potential PET-OMat"}, "ground_state": {"method": "r²SCAN", "program": "dft", "energy_above_hull_meV_per_atom": 5, "band_gap_eV": 2.72, "magnetic_order": "none"}, "notes_on_the_results": {"notes": ["Spin–orbit coupling doesn't change the gap in r²SCAN on this structure, and so is taken not to change HSE06's.", "The remaining notes are on the crystal's structure and ground state.", "The crystal lies 5 meV per atom above another structure of this formula, one built by analogy with a form of SrTiP₂O₈, in space group C2/c."]}, "run_times": {"this_property": ["HSE06 single point with band energies (12 atoms, 64 k-points, bands at 4 k-points): 19 s on 16 vCPUs (AMD EPYC).", "r²SCAN+SOC single point with band energies (12 atoms, 64 k-points, with a search for the band edges over many further k-points): 14 s on 16 vCPUs (AMD EPYC).", "Together these used 8.8 vCPU-minutes.", "Of these, the runs added for a study of the band edges with spin–orbit coupling (methods run: r²SCAN+SOC) used 3.7 vCPU-minutes.", "A calculation may also rest on runs that weren't added for it."]}}